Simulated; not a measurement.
{"formula": "HfGeAs", "space_group": "P4/nmm", "property": "optical response and colour of a metal", "method": {"name": "r²SCAN", "program": "dft", "known_error": "In our tests on 21 metals, its reflectance near 633 nm missed the measured one by 4 percentage points in the median, but by 19 to 28 in copper, TiN and AuAl₂, and in an earlier test by 38 in VN."}, "notes": ["The spectrum is that of independent particles, without local fields or spin–orbit coupling. The free electrons' damping isn't calculated, but taken as 0.1 eV. The transitions between bands are smeared by 0.1 eV, and their lifetimes, which would smooth peaks and dips, are left out.", "A reflectance is a flat surface's at normal incidence, and the colour is that of its mirror reflection in daylight. They and ε are means over polarisations. The film is free-standing and has that mean ε, and the sunlight is AM1.5G. The sphere is far smaller than the wavelength, and a value for a range is a mean over photon energy. The dip is the lowest clear local minimum from 390 to 750 nm, and its place is only rough.", "The lowest plasmon is taken as the first energy at which ε₁ rises through zero with an ε₂ under 2, or under 5 if that zero is sharp. The strongest peak of energy loss can lie far higher. Over 8 eV ε₁ often grazes zero, so the plasmon can be many eV wide, and another zero could have counted. Its energy hasn't been tested against measurement."], "structure": {"origin_choice": 2, "cell": {"a": 3.657, "c": 8.279}, "sites": [["Hf", "2c", 0.25, 0.25, 0.2701], ["Ge", "2a", 0.75, 0.25, 0], ["As", "2c", 0.25, 0.25, 0.6172]], "relaxed_in": "r²SCAN", "starting_structure": "a calculated one from the Alexandria database"}, "values": {"unscreened_plasma_energy_of_free_electrons_eV": 5.27, "least_unscreened_plasma_energy_over_polarisations_eV": 2.68, "polarisation_of_plasmon_and_onset": "across c", "lowest_plasmon_eV": 19.06, "interband_onset_eV": null, "reflectance_percent": {"450 nm": 47, "550 nm": 48, "633 nm": 44, "650 nm": 44}, "permittivity_at_633_nm": {"ε1": 8.3, "ε2": 15}, "dip_in_reflectance": {"wavelength_nm": 720, "reflectance_percent": 41}, "interband_ε2": {"0.5 eV": 28, "0.75 eV": 23, "1 eV": 21, "1.25 eV": 15, "1.5 eV": 11, "2 eV": 14, "3 eV": 15, "5 eV": 16}, "colour_CIELAB": {"L*": 74, "a*": -3, "b*": -1, "C*": 3}, "sunlight_absorbed_by_an_opaque_piece_percent": 47, "daylight_through_a_10_nm_film_percent": 27, "width_of_hyperbolic_range_eV": 0.0, "absorption_of_a_small_sphere_in_water_um2_per_um3": {"400 to 700 nm": 11, "700 to 1350 nm": 6.9}, "mean_interband_ε2_from_800_to_2500_nm": 19}, "ground_state": {"method": "r²SCAN", "program": "dft", "energy_above_hull_meV_per_atom": 54, "magnetic_order": "none"}, "notes_on_the_results": {"notes": ["The free electrons' plasma energy is 5.27 eV (6.2 across c and 2.7 along c). The plasmon is given for light polarised across c, where the crystal conducts best. That polarisation's ε₁ first rises through zero at 1.63 eV, but with an ε₂ of 11 that is too damped to count as a plasmon. The lowest zero that is sharp, or has little loss, is the plasmon at 19.06 eV.", "Up to 8 eV, the mean ε₂ of the transitions between bands has a local peak of 18 at 3.7 eV. For light polarised across c, the ε₂ of the transitions between bands is already over 1 at 0.3 eV, the lowest energy that is looked at, so no onset is given. A clear window, in which it stays under 1 just above the plasmon, is looked for only where the plasmon lies under 5 eV.", "At 633 nm, depending on the polarisation, it reflects 46% across c and 41% along c, a contrast of 5 points.", "Between 0.5 and 5 eV, a small sphere of it in water absorbs with its most prominent peak at 1.59 eV, where its cross-section for each volume is 12 μm² per μm³ and ε is −1.6 + 11i for the polarisation that absorbs most. By 5 eV that cross-section has risen further, to 33. The sphere's plasmon needs ε₁ near −3.5 and a small ε₂.", "From 4.01 eV to 5.13 eV, ε₁ is negative for one polarisation and positive for another, and that is the widest of several such stretches. But to count as hyperbolic it has to be larger in size than ε₂ in both, and no such range is 0.05 eV wide. Within that stretch it comes nearest at 4.68 eV, where ε is 3.9 + 15i across c and −4.0 + 16i along c."]}, "run_times": {"this_property": ["r²SCAN single point with independent-particle optics (6 atoms, 576 k-points, 99 bands, k·p interpolation between the k-points): 48 s on 4 vCPUs (Intel Xeon)."]}}